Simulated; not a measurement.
{"title": "the first reaction of Br₂ near the Si–Si back bond of (*Si)₂(*SiH)SiH, on Si(100)-(2×1), with one H on each dimer atom", "sort": "an etchant's first reaction at a bond", "process": "chemical etching, by neutral molecules or atoms in a vacuum, with no ions, light or solvent", "equation": "the surface + Br₂(g) → Br (on its neighbour Si52) + Br (on the site's own Si49), with the surface's Si49–Si52 parted", "notation": "A star marks an atom that is bound to the rest of the solid, a dot a dangling bond, and (g) one molecule or atom in the gas.", "surface": "Si(100)-(2×1), with one H on each dimer atom.", "molecules": ["Br₂, bromine"], "method": {"slab": "The slab was cut from the bulk crystal, with 7 atomic layers and an H-capped back. The lowest 2 layers and their H are held. For this record DFT relaxed all but the 32 held atoms of the slab's 80 (Si₅₆H₂₄), in a periodic cell of 10.87 by 10.87 Å at 90° (1.18 nm²) that is 27.5 Å high.", "dft": "Plane-wave PAW DFT, with a cutoff of 510 eV (around which the plane waves fade out), a 2×2 mesh of k-points shifted from Γ by 0.5 and 0.5 of a step, Gaussian smearing of 0.01 eV and a dipole correction. Each gas is one molecule in a box, at the same cutoff. Structures were converged on r²SCAN+rVV10's own forces, to 0.03 eV/Å unless a doubt says otherwise, by our optimiser, in which a learned potential only chooses the next point. Each energy is then a single point with a search for lower electronic states, magnetic ones included. The values in HSE06-D3(BJ), rev-vdW-DF2, RPBE and ωB97M-V are such single points on r²SCAN+rVV10's structures, and not those methods' own minima or saddles. RPBE has no dispersion term, so can put a state that dispersion binds, as it does a large adsorbed molecule, far too high.", "search": "Paths were searched with the potential PET-MAD (PET-MAD-S 1.6, learned from r²SCAN without spin), with D3(BJ) added. From 5 choices of reacting atoms it relaxed 109 poses with the bonds half made, tried to climb from 18 of them to saddles, and drove the bonds from 10 other starts, and found 16 paths, repeats included. The choices were of these sorts: end on; side on. 6 of the lowest paths were then tried in DFT. The record gives one that runs downhill from the gas if there is one, and otherwise the lowest, preferring those without side reactions. Each saddle has a negative curvature in DFT, and was followed down on both sides. A lower path, or another reaction altogether, may exist. Any barrier between the gas and the path's start wasn't searched for in DFT. Beside those counts, a second search from 36 new starts, with another learned potential, offered DFT two further paths. The path that is given came from it. Paths that begin after some other reaction were refused.", "zero_point_terms": "They are harmonic, from the vibrations of 8 atoms at and around the reacting bonds, with all the others held.", "warnings": "The optimiser's points go through the program's interface for dynamics, which can warn of a trajectory's energy whenever the search jumps to an unrelated structure. A real change of electronic state at a given structure shows against its single point, and is then listed as a doubt."}, "known_errors": ["Where 17 saddles from the same search were set against experiments, mostly for small molecules on silicon and metals, r²SCAN+rVV10's energy from the gas was off by 0.38 eV on average (70% of their mean size), and too low in 16. Against seven measured activation energies of eliminations from silanes, halodisilanes and germanes in the gas, r²SCAN+rVV10 with zero-point terms was off by 0.18 eV on average (8%), and missed our mark on the changes between like reactions (0.28 eV off, or about 100% of their mean size). On those molecules ωB97M-V (7%) and CCSD(T) (5%) met our marks. The highest step of one atom's removal didn't predict the measured activation energies of eight whole etches of Si and SiO₂, and missed our mark. Three of those, all by halogens or their atoms, had a stage for which no path to a stable product was found, and the other five were off by 0.8 eV on average (about 80%).", "In a random 44 steps with a whole barrier, a harder search from another seed moved that by a mean 0.04 eV (3%), and lowered no highest saddle by over 0.05 eV, but in two it found only a barrier 0.3 or 0.5 eV (5 or 48%) higher. Of eight with a partial or stray path, it lowered one by 1.05 eV (75% of those barriers' mean). Of 11 with no barrier, it gave a saddle in one. ", "Energies are electronic ones, extrapolated to no smearing, with no zero-point, thermal or entropy terms and no spin–orbit coupling. They hold for this slab and coverage, and the slab's size wasn't varied for this case.", "Only this bond was searched, so the etchant may react more easily at another. "], "doubts": ["This is the flat monohydride, whereas a wafer that was last cleaned in HF is rougher and richer in H.", "Some of these results are doubtful; see the notes after them."], "reacting_bonds": {"mechanism_searched": "A search for the cleavage of just this bond found no path from the whole etchant and surface. So this one asked only for one Br–Br bond's parting beside it, and the equation tells what followed.", "how_the_search_began": "end on", "bonds_to_break": ["Br81–Br82"], "pairs_that_the_search_drew_together": ["Si49–Br81"]}, "outcome": "One saddle was found on the path.", "values": [{"quantity": "barrier", "definition": "The energy of the saddle less that of the adsorbed complex. The path itself starts 0.06 eV above the latter, and no barrier between those two was calculated.", "eV": {"r²SCAN+rVV10": 0.41, "HSE06-D3(BJ)": 0.55, "rev-vdW-DF2": 0.36, "RPBE": 0.42, "ωB97M-V": 0.78}, "agreement": "The slab's 4 methods with dispersion span 0.42 eV, or 102% of r²SCAN+rVV10's value.", "zero_point_term_to_add_eV": {"r²SCAN+rVV10": 0.01}}, {"quantity": "saddle's energy from the gas", "definition": "The energy of the saddle less that of the reactants apart. It's negative where the saddle lies below the gas's level.", "eV": {"r²SCAN+rVV10": 0.04, "HSE06-D3(BJ)": 0.12, "rev-vdW-DF2": -0.03, "RPBE": 0.5, "ωB97M-V": 0.57}, "agreement": "The slab's 4 methods with dispersion lie on both sides of zero, and span 0.60 eV. RPBE, without dispersion, has the same sign as r²SCAN+rVV10.", "zero_point_term_to_add_eV": {"r²SCAN+rVV10": 0.0}}, {"quantity": "reverse barrier", "definition": "The energy of the saddle less that of the path's end.", "eV": {"r²SCAN+rVV10": 2.7, "HSE06-D3(BJ)": 2.87, "rev-vdW-DF2": 2.41, "RPBE": 2.22, "ωB97M-V": 3.32}, "agreement": "The slab's 4 methods with dispersion span 0.91 eV, or 34% of r²SCAN+rVV10's value.", "zero_point_term_to_add_eV": {"r²SCAN+rVV10": -0.04}}, {"quantity": "largest rise", "definition": "Each method's own largest rise from one state to a later one, between the reactants and the products, among the states that it calculated. In r²SCAN+rVV10 it's from the adsorbed complex to the saddle.", "eV": {"r²SCAN+rVV10": 0.41, "HSE06-D3(BJ)": 0.55, "rev-vdW-DF2": 0.36, "RPBE": 0.5, "ωB97M-V": 0.78}, "agreement": "The slab's 4 methods with dispersion span 0.42 eV, or 102% of r²SCAN+rVV10's value.", "zero_point_term_to_add_eV": {"r²SCAN+rVV10": 0.01}}, {"quantity": "adsorption energy", "definition": "The energy of the adsorbed complex less that of the reactants apart. It's negative where the gas binds, before it reacts. Only places near the reacting sites were searched.", "eV": {"r²SCAN+rVV10": -0.36, "HSE06-D3(BJ)": -0.43, "rev-vdW-DF2": -0.39, "RPBE": 0.09, "ωB97M-V": -0.21}, "agreement": "The slab's 4 methods with dispersion agree on the sign, and span 0.22 eV, or 61% of r²SCAN+rVV10's value. RPBE, without dispersion, has the opposite sign to r²SCAN+rVV10.", "zero_point_term_to_add_eV": {"r²SCAN+rVV10": 0.0}}, {"quantity": "reaction energy", "definition": "The energy of the path's end less that of the reactants apart. It's negative where the step releases energy. The product is the minimum in which this path ends, and may not be the lowest.", "eV": {"r²SCAN+rVV10": -2.66, "HSE06-D3(BJ)": -2.76, "rev-vdW-DF2": -2.44, "RPBE": -1.71, "ωB97M-V": -2.76}, "agreement": "The slab's 4 methods with dispersion agree on the sign, and span 0.32 eV, or 12% of r²SCAN+rVV10's value. RPBE, without dispersion, has the same sign as r²SCAN+rVV10.", "zero_point_term_to_add_eV": {"r²SCAN+rVV10": 0.04}}], "rate_constants": {"about": "log₁₀ of rates in s⁻¹ over one saddle at one site, by harmonic transition-state theory. Each takes its method's energies, and r²SCAN+rVV10's quantum vibrations of the atoms that the zero-point terms cover, with those under 50 cm⁻¹ raised to that. The spread is that of the methods with dispersion. It isn't the whole error, since tunnelling, other paths, anharmonic motion and the other atoms' entropy are left out. None is given where a barrier is too low for the theory, or from a molecule that the method binds by under 3kT. They haven't been checked against measurements, and aren't rates of growth or etching.", "tables": [{"of": "From the gas over the saddle. It's for a free site and an ideal gas at 1 Torr, and holds while adsorbed molecules mostly desorb again. None is given where they would mostly fill the site.", "rates": [{"celsius": 25, "log10_per_second": {"r²SCAN+rVV10": 0.7, "HSE06-D3(BJ)": -0.5, "rev-vdW-DF2": 1.9, "RPBE": -7.1, "ωB97M-V": -8.2}, "spread_in_decades": 10.1}, {"celsius": 250, "log10_per_second": {"r²SCAN+rVV10": 1.4, "HSE06-D3(BJ)": 0.7, "rev-vdW-DF2": 2.1, "RPBE": -3.1, "ωB97M-V": -3.7}, "spread_in_decades": 5.8}, {"celsius": 600, "log10_per_second": {"r²SCAN+rVV10": 1.9, "HSE06-D3(BJ)": 1.5, "rev-vdW-DF2": 2.3, "RPBE": -0.8, "ωB97M-V": -1.1}, "spread_in_decades": 3.4}]}, {"of": "From the adsorbed complex over the saddle. The molecule can desorb instead, so this doesn't rank gases by how readily they react.", "rates": [{"celsius": 25, "log10_per_second": {"r²SCAN+rVV10": 5.3, "HSE06-D3(BJ)": 2.9, "rev-vdW-DF2": 6.2, "RPBE": null, "ωB97M-V": -1.0}, "spread_in_decades": 7.2}, {"celsius": 250, "log10_per_second": {"r²SCAN+rVV10": 8.4, "HSE06-D3(BJ)": 7.0, "rev-vdW-DF2": 8.9, "RPBE": null, "ωB97M-V": 4.8}, "spread_in_decades": 4.1}, {"celsius": 600, "log10_per_second": {"r²SCAN+rVV10": 10.0, "HSE06-D3(BJ)": 9.2, "rev-vdW-DF2": 10.3, "RPBE": null, "ωB97M-V": null}}]}, {"of": "Backwards from the path's end over the saddle.", "rates": [{"celsius": 25, "log10_per_second": {"r²SCAN+rVV10": -32.6, "HSE06-D3(BJ)": -35.4, "rev-vdW-DF2": -27.6, "RPBE": -24.4, "ωB97M-V": -43.1}, "spread_in_decades": 15.5}, {"celsius": 250, "log10_per_second": {"r²SCAN+rVV10": -13.0, "HSE06-D3(BJ)": -14.7, "rev-vdW-DF2": -10.2, "RPBE": -8.4, "ωB97M-V": -19.0}, "spread_in_decades": 8.8}, {"celsius": 600, "log10_per_second": {"r²SCAN+rVV10": -2.7, "HSE06-D3(BJ)": -3.6, "rev-vdW-DF2": -1.0, "RPBE": 0.1, "ωB97M-V": -6.3}, "spread_in_decades": 5.3}]}]}, "states": {"about": "All of these are r²SCAN+rVV10's, unless a key names another method. An atom's number is its place in the cell, and a bonded neighbour is any atom within about 1.3 times the sum of the covalent radii, which at a saddle can be a mere contact. Energies count from the surface before the step, with any arriving gas far away. An imaginary wavenumber is from DFT's curvature along a direction that the optimiser's model gave, so its size is a lower limit. Stiff vibrations are the harmonic ones above 1300 cm⁻¹, of the atoms around the reacting bonds alone. Bader's charges are left out where their basins were doubtful, and on a slab with covalent bonds between like atoms, where their signs can mislead. Löwdin's are on another scale, and are too positive by the electrons that their orbitals miss, as their mean shows. A slab's gap and edges are those of the whole thin slab at its k-points, surface states and underside included, so they aren't the material's own. Those points omit Γ, so they can overstate even the slab's gap, and serve only to compare states. Where a molecule has no bound empty level, its LUMO is a state of its box. The dipole is the whole cell's, and is positive where its positive end is on top.", "in_order": [{"state": "the surface before the step", "is": "a minimum", "stiff_vibrations_per_cm": [2155, 2162], "bonded_neighbours_Å": {"Si49": "H73 1.49, Si41 2.36, Si48 2.36, Si52 2.41"}, "loewdin_charges_e": {"Si49": 0.15, "mean of all atoms": 0.04}, "gap_eV": {"r²SCAN+rVV10": 1.69, "HSE06-D3(BJ)": 2.12}, "band_edges_from_the_vacuum_eV": {"r²SCAN+rVV10": {"highest_filled": -5.24, "lowest_empty": -3.56}, "HSE06-D3(BJ)": {"highest_filled": -5.49, "lowest_empty": -3.37}}, "dipole_e_Å": 0.04}, {"state": "the arriving gas", "is": "a molecule of Br₂", "lengths_Å": {"Br81–Br82": 2.29}, "bonded_neighbours_Å": {"Br81": "Br82 2.29", "Br82": "Br81 2.29"}, "loewdin_charges_e": {"Br81": 0.03, "Br82": 0.03, "mean of all atoms": 0.03}, "homo_lumo_gap_eV": {"r²SCAN+rVV10": 2.65, "HSE06-D3(BJ)": 3.71}}, {"state": "the adsorbed complex", "is": "a minimum off the path, the lowest that was found with the gas whole, which may lie at another site", "energy_eV": -0.36, "lengths_Å": {"Br81–Br82": 2.35, "Br81–H73": 2.1, "Br81–Si49": 3.29}, "stiff_vibrations_per_cm": [1914, 2164], "bonded_neighbours_Å": {"Si49": "H73 1.53, Si48 2.35, Si41 2.35, Si52 2.41", "H73": "Si49 1.53", "Br81": "Br82 2.35", "Br82": "Br81 2.35"}, "loewdin_charges_e": {"Si49": 0.18, "H73": -0.05, "Br81": 0.03, "Br82": -0.07, "mean of all atoms": 0.04}, "gap_eV": {"r²SCAN+rVV10": 1.23, "HSE06-D3(BJ)": 1.8}, "dipole_e_Å": -0.18}, {"state": "the path's start", "is": "a minimum", "energy_eV": -0.3, "lengths_Å": {"Br81–Br82": 2.33, "Si49–Br81": 3.83}}, {"state": "the saddle", "is": "a saddle", "energy_eV": 0.04, "lengths_Å": {"Br81–Br82": 2.52, "Si49–Br81": 2.71}, "imaginary_wavenumber_per_cm": 103, "stiff_vibrations_per_cm": [2163, 2165], "bonded_neighbours_Å": {"Si49": "H73 1.49, Si48 2.36, Si41 2.37, Si52 2.78, Br81 2.71", "Br81": "Br82 2.52, Si49 2.71, Si52 2.71", "Br82": "Br81 2.52"}, "loewdin_charges_e": {"Si49": 0.21, "Br81": 0.06, "Br82": -0.24, "mean of all atoms": 0.04}, "gap_eV": {"r²SCAN+rVV10": 1.23, "HSE06-D3(BJ)": 1.67}, "dipole_e_Å": -0.51, "other_bonds_since_the_reactants": "Si52–Br81 formed"}, {"state": "the path's end", "is": "a minimum", "energy_eV": -2.66, "lengths_Å": {"Br81–Br82": 3.48, "Si49–Br81": 3.93}, "stiff_vibrations_per_cm": [2138, 2161], "bonded_neighbours_Å": {"Si49": "H73 1.49, Br82 2.24, Si41 2.35, Si48 2.36", "Br81": "Si52 2.23", "Br82": "Si49 2.24"}, "loewdin_charges_e": {"Si49": 0.41, "Br81": -0.18, "Br82": -0.18, "mean of all atoms": 0.04}, "gap_eV": {"r²SCAN+rVV10": 1.72, "HSE06-D3(BJ)": 2.15}, "dipole_e_Å": -0.17, "other_bonds_since_the_reactants": "Si49–Br82 and Si52–Br81 formed, and Si49–Si52 parted"}]}, "structures": {"about": "Positions in Å of the reacting groups and the atoms that hold them, with the vacuum along +z. The minima and saddles are r²SCAN+rVV10's. The slab is periodic in its plane, so two bonded atoms may be printed a cell apart.", "the path's start": "Si41 4.15 6.73 13.72; Si48 1.43 3.99 13.74; Si49 3.22 4.95 14.94; Si52 4.92 3.25 14.91; H73 2.86 5.34 16.33; Br81 3.72 2.47 17.82; Br82 2.07 1.86 19.35", "the saddle": "Si41 4.20 6.70 13.69; Si48 1.42 3.99 13.74; Si49 3.10 5.06 15.01; Si52 5.06 3.10 15.01; H73 2.54 5.88 16.12; Br81 3.25 3.25 17.02; Br82 2.13 2.16 18.99", "the path's end": "Si41 4.15 6.78 13.75; Si48 1.38 4.01 13.76; Si49 2.36 5.80 14.93; Si52 5.62 2.53 14.97; H73 1.32 6.84 14.67; Br81 4.78 3.37 16.86; Br82 2.33 5.83 17.17"}, "notes_on_the_results": {"doubts": ["By the path's end, Si49–Si52 parted too. The search didn't ask for that, and the energies include it."]}, "run_times": ["search for the step's paths with the learned potential PET-MAD and D3(BJ), 2 runs (82 atoms): 834 to 1,552 s each on 16 vCPUs (AMD EPYC).", "starts for a second search with the learned potential PET-MAD and D3(BJ), 2 runs (82 atoms): 200 to 275 s each on 8 vCPUs (AMD EPYC).", "searches for saddles and their ends with a learned potential, and not DFT, 2 runs (82 atoms): 35 to 113 s each on one shared H100.", "r²SCAN+rVV10 relaxation, with the learned potential PET-MAD choosing the steps, 10 runs (80 to 82 atoms): 22 to 177 s each on 16 vCPUs (AMD EPYC, Intel Xeon).", "r²SCAN+rVV10 single point, with a search for lower electronic states, 13 runs (80 to 82 atoms): 44 to 129 s each on 16 vCPUs (AMD EPYC, Intel Xeon).", "r²SCAN+rVV10 relaxation of a molecule in the DFT code, with the learned potential PET-MAD choosing the steps (2 atoms): 9 s on 8 vCPUs (AMD EPYC).", "r²SCAN+rVV10 single point of a molecule in the DFT code, with a search for lower electronic states (2 atoms): 12 s on 8 vCPUs (AMD EPYC).", "r²SCAN+rVV10 search for saddles and their ends in the DFT code, with the learned potential PET-MAD choosing the steps, 2 runs (82 atoms): 1,858 to 4,771 s each on 16 vCPUs (AMD EPYC, Intel Xeon).", "search for the lowest product with the learned potential PET-MAD and D3(BJ) (82 atoms): 132 s on 16 vCPUs (AMD EPYC).", "rev-vdW-DF2 single point of a molecule in the DFT code, with a search for lower electronic states (2 atoms): 9 s on 8 vCPUs (AMD EPYC).", "RPBE single point of a molecule in the DFT code, with a search for lower electronic states (2 atoms): 5 s on 8 vCPUs (AMD EPYC).", "HSE06-D3(BJ) single point of a molecule in the DFT code, with a search for lower electronic states (2 atoms): 8 s on 8 vCPUs (AMD EPYC).", "ωB97M-V single point of a molecule in the DFT code, with a search for lower electronic states (2 atoms): 19 s on 8 vCPUs (AMD EPYC).", "rev-vdW-DF2 single point, with a search for lower electronic states, 4 runs (80 to 82 atoms): 30 to 59 s each on 16 vCPUs (AMD EPYC).", "RPBE single point, with a search for lower electronic states, 4 runs (80 to 82 atoms): 33 to 63 s each on 16 vCPUs (AMD EPYC, Intel Xeon).", "HSE06-D3(BJ) single point, with a search for lower electronic states, 3 runs (80 to 82 atoms): 13 to 14 s each on one H200.", "ωB97M-V single point, with a search for lower electronic states, 3 runs (80 to 82 atoms): 29 to 32 s each on one H200.", "r²SCAN+rVV10 force constants by finite differences in the DFT code, 7 runs (80 to 82 atoms): 174 to 740 s each on 16 vCPUs (AMD EPYC, Intel Xeon).", "r²SCAN+rVV10 force constants by finite differences in the DFT code (2 atoms): 21 s on 8 vCPUs (AMD EPYC).", "single points on a second search's paths with the learned potential PET-MAD and D3(BJ) (82 atoms): 21 s on 4 vCPUs (Intel Xeon).", "rev-vdW-DF2 single points on 3 structures in the DFT code, with a search for lower electronic states (82 atoms): 98 s on 16 vCPUs (AMD EPYC).", "RPBE single points on 3 structures in the DFT code, with a search for lower electronic states (82 atoms): 97 s on 16 vCPUs (AMD EPYC).", "HSE06-D3(BJ) single points on 3 structures in the DFT code, with a search for lower electronic states (82 atoms): 36 s on one H200.", "ωB97M-V single points on 3 structures in the DFT code, with a search for lower electronic states (82 atoms): 89 s on one H200.", "search for open lines to the bond with the learned potential PET-MAD and D3(BJ) (82 atoms): 364 s on 16 vCPUs (AMD EPYC).", "search for an intact product with the learned potential PET-MAD and D3(BJ) (82 atoms): 285 s on 16 vCPUs (Intel Xeon).", "HSE06-D3(BJ) single point, with a search for lower electronic states (82 atoms): 717 s on 16 vCPUs (Intel Xeon).", "ωB97M-V single point, with a search for lower electronic states (82 atoms): 1,858 s on 16 vCPUs (Intel Xeon)."]}